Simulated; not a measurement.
{"material": "amorphous Al₀.₅Pr₀.₅O₁.₂₉N₀.₁₄ on 4H-SiC", "family": "amorphous insulators on GaN and silicon carbide", "design": {"channel": "4H-SiC", "host": "Al", "guest": "Pr", "share": 0.5, "nitrogen": 0.1}, "what": "one cell of amorphous Al₀.₅Pr₀.₅O₁.₂₉N₀.₁₄", "formula": "Al22Pr22N6O57", "method": "Quenched from the melt with the learned potential PET-MAD, which also gave the vibrations, and relaxed with its cell in r²SCAN (our DFT code). The gap with vibrations is from one snapshot, so its difference from the gap at rest is noisy. A gap is at Γ. It passes over one filled level for every 20 anions, and up to as many empty ones that are spread over fewer than ten atoms. The optical permittivity is from r²SCAN in VASP.", "check_against_measurements": {"summary": "Barriers for holes were compared with 18 photoemission values from three groups, mostly of simple oxides on GaN. A change of insulator within one group's values was 0.63 eV off, against 1.03 eV for predicting no change, but among the metal oxides alone it was hardly better than predicting no change. Barriers for electrons failed the same check (1.6 eV off, no better than no change), and oxynitrides, the interface's own dipole and the other properties are unchecked.", "properties": {"barrier for holes": {"bar": "missed, with an error in a change of 0.63 eV, where 0.5 was allowed and predicting no change gives 1.03", "least_change_taken_as_resolved": "0.65 eV"}}, "failed": {"barrier for electrons": "an error in a change of 1.63 eV, against a bar of 0.50 and 1.60 for predicting no change"}}, "known_limit": "Against 12 measured cases on GaN and SiC, ten of this method's conduction edges were within about 0.8 eV, as often high as low. MgO's was about 3 eV too low, and that of an oxide of Al and Ti 1.5 eV too high. So a change in the barrier for electrons between insulators was no better than predicting none. Where our DFT code holds a lanthanide's 4f shell in the core, it uses pslibrary's PAW files with an added f projector. That projector was set by agreement with VASP, so a repeat in VASP isn't wholly independent.", "caveats": ["The learned potential treated Pr as La. DFT has Pr with its 4f shell in the core, so the edges leave out any 4f levels.", "By our own rule, a cell is partly crystallised if its cations' strongest Bragg peak is over half a perfect crystal's. Glassy ones have 0.15 to 0.4 of it, and some lie between.", "The hybrid's gaps of these glasses can miss those of real films by about 2 eV either way. Silica's is 9.9 eV against a measured 8.9 (Afanas'ev and Stesmans, 2000), and MgO's barriers on GaN are 2.3 eV for holes and 0.1 for electrons, against a measured 1.2 and 2.8 (Supardan and colleagues, 2019)."], "quench_ps": 13.8, "partly_crystallised": false, "density_g_cm3": 5.021, "optical_permittivity_zz": 3.637, "gap_ev": {"r2scan": 3.537, "hse06": 4.37, "dielectric_dependent_pbe0": 5.302, "dielectric_dependent_pbe0_with_vibrations": 5.155}, "cations": {"Al": {"anions_around": 4.045, "median_bond_angstrom": 1.785}, "Pr": {"anions_around": 6.909, "median_bond_angstrom": 2.497}}, "largest_force_left_ev_angstrom": 0.037, "structure_from_learned_potential": {"lattice_angstrom": [[11.642, 0.0, 0.0], [0.0, 11.642, 0.0], [0.0, 0.0, 11.642]], "sites_fractional": [["O", 0.2556, 0.7456, 0.8706], ["O", 0.1564, 0.8927, 0.3452], ["O", 0.4946, 0.8681, 0.7979], ["Pr", 0.6785, 0.9026, 0.6486], ["O", 0.3607, 0.5497, 0.9704], ["O", 0.6339, 0.5292, 0.7905], ["Pr", 0.6431, 0.9133, 0.3167], ["Pr", 0.0914, 0.155, 0.0203], ["Al", 0.164, 0.9268, 0.1972], ["O", 0.1049, 0.9615, 0.9591], ["Al", 0.39, 0.3534, 0.3733], ["O", 0.2735, 0.1318, 0.9089], ["N", 0.861, 0.7997, 0.3185], ["Pr", 0.2979, 0.9276, 0.9623], ["Pr", 0.0458, 0.7169, 0.3502], ["O", 0.6079, 0.233, 0.6666], ["Al", 0.4069, 0.9315, 0.6947], ["Pr", 0.6393, 0.3856, 0.2896], ["O", 0.6585, 0.1876, 0.3277], ["O", 0.6626, 0.5868, 0.3265], ["Al", 0.5735, 0.6654, 0.4177], ["Al", 0.3899, 0.1069, 0.2165], ["Al", 0.7511, 0.6161, 0.8402], ["O", 0.8601, 0.4464, 0.2782], ["O", 0.3306, 0.7521, 0.6404], ["O", 0.006, 0.667, 0.1704], ["Al", 0.7578, 0.1548, 0.2142], ["O", 0.8227, 0.2413, 0.8656], ["O", 0.9786, 0.3717, 0.4387], ["N", 0.7326, 0.2384, 0.0845], ["Al", 0.5376, 0.1686, 0.7866], ["O", 0.0905, 0.5532, 0.8838], ["O", 0.0964, 0.327, 0.9188], ["O", 0.0241, 0.1233, 0.7947], ["Pr", 0.8049, 0.6137, 0.1588], ["O", 0.0358, 0.0055, 0.1845], ["Al", 0.2884, 0.5347, 0.3413], ["N", 0.9083, 0.6161, 0.4912], ["O", 0.8796, 0.1957, 0.3049], ["Al", 0.7566, 0.1389, 0.9611], ["O", 0.3245, 0.5196, 0.6683], ["O", 0.8519, 0.8102, 0.5972], ["O", 0.2554, 0.9332, 0.7341], ["Pr", 0.6243, 0.8956, 0.9725], ["Al", 0.8141, 0.7461, 0.457], ["Al", 0.0119, 0.6711, 0.8363], ["Al", 0.2595, 0.4012, 0.5984], ["O", 0.4776, 0.9183, 0.5625], ["O", 0.2859, 0.0599, 0.4998], ["O", 0.6988, 0.7565, 0.8472], ["Pr", 0.1404, 0.125, 0.3573], ["O", 0.8063, 0.5252, 0.952], ["Al", 0.3514, 0.6258, 0.5633], ["Pr", 0.2656, 0.4083, 0.8702], ["O", 0.4717, 0.2732, 0.8835], ["O", 0.4632, 0.7813, 0.0087], ["O", 0.2153, 0.4973, 0.2163], ["Pr", 0.4984, 0.6473, 0.1516], ["N", 0.089, 0.2774, 0.2123], ["O", 0.4277, 0.4869, 0.301], ["O", 0.0709, 0.1745, 0.536], ["O", 0.4956, 0.5995, 0.5284], ["Pr", 0.4769, 0.1291, 0.5057], ["Al", 0.8883, 0.1704, 0.7476], ["O", 0.7407, 0.4007, 0.4838], ["O", 0.269, 0.6523, 0.4329], ["O", 0.7472, 0.0068, 0.1812], ["O", 0.9635, 0.7619, 0.9435], ["Pr", 0.95, 0.4096, 0.8367], ["O", 0.1201, 0.3869, 0.6544], ["Al", 0.8635, 0.4769, 0.4347], ["Pr", 0.17, 0.6383, 0.0522], ["O", 0.2572, 0.0413, 0.1741], ["O", 0.6744, 0.7661, 0.1262], ["Pr", 0.2135, 0.1313, 0.6901], ["O", 0.4565, 0.0145, 0.3186], ["N", 0.333, 0.2423, 0.2852], ["O", 0.4532, 0.1062, 0.0788], ["Pr", 0.3417, 0.8714, 0.4226], ["Pr", 0.7859, 0.1777, 0.4951], ["O", 0.2242, 0.8086, 0.1292], ["O", 0.9, 0.2923, 0.6558], ["Al", 0.9369, 0.6886, 0.6298], ["O", 0.6309, 0.0935, 0.8809], ["Pr", 0.9684, 0.9302, 0.8174], ["O", 0.6227, 0.4966, 0.113], ["O", 0.2964, 0.3098, 0.0533], ["O", 0.6659, 0.7659, 0.4822], ["O", 0.3359, 0.2832, 0.6432], ["O", 0.8337, 0.0054, 0.9584], ["Al", 0.2315, 0.3376, 0.1898], ["Al", 0.9603, 0.3243, 0.2849], ["Pr", 0.9004, 0.8849, 0.1223], ["Al", 0.3832, 0.2013, 0.9876], ["O", 0.8226, 0.0546, 0.6818], ["Al", 0.0228, 0.3109, 0.569], ["O", 0.273, 0.4222, 0.4485], ["Pr", 0.651, 0.3788, 0.9639], ["O", 0.6725, 0.0204, 0.4903], ["O", 0.51, 0.3302, 0.4555], ["O", 0.8852, 0.6115, 0.7563], ["Pr", 0.4504, 0.6731, 0.8371], ["Al", 0.2117, 0.7847, 0.7307], ["O", 0.4885, 0.7545, 0.3273], ["Pr", 0.5877, 0.4226, 0.6169], ["N", 0.0638, 0.7462, 0.7062], ["O", 0.4368, 0.0804, 0.7165]]}, "structure_after_r2scan": {"lattice_angstrom": [[11.48, 0.056, 0.305], [0.056, 11.825, -0.41], [0.305, -0.41, 11.448]], "sites_fractional": [["O", 0.248, 0.752, 0.8731], ["O", 0.1717, 0.8233, 0.3564], ["O", 0.4629, 0.895, 0.8329], ["Pr", 0.6951, 0.917, 0.6398], ["O", 0.3795, 0.5578, 0.9691], ["O", 0.616, 0.5246, 0.7941], ["Pr", 0.6625, 0.8832, 0.3049], ["Pr", 0.0753, 0.1817, 0.9969], ["Al", 0.1578, 0.8981, 0.2339], ["O", 0.0875, 0.982, 0.9675], ["Al", 0.3839, 0.3232, 0.3864], ["O", 0.272, 0.1377, 0.926], ["N", 0.8676, 0.778, 0.2887], ["Pr", 0.2825, 0.9301, 0.98], ["Pr", 0.0585, 0.6636, 0.3192], ["O", 0.627, 0.2236, 0.6607], ["Al", 0.4058, 0.944, 0.7089], ["Pr", 0.639, 0.3802, 0.275], ["O", 0.6422, 0.1879, 0.3362], ["O", 0.7013, 0.5707, 0.3555], ["Al", 0.5942, 0.6592, 0.4299], ["Al", 0.3981, 0.0757, 0.2222], ["Al", 0.7325, 0.6202, 0.8299], ["O", 0.8545, 0.4361, 0.258], ["O", 0.3376, 0.7544, 0.6472], ["O", 0.0097, 0.5985, 0.1423], ["Al", 0.7345, 0.1487, 0.2081], ["O", 0.8168, 0.2638, 0.87], ["O", 0.9573, 0.3683, 0.4263], ["N", 0.6979, 0.2428, 0.0918], ["Al", 0.5557, 0.1606, 0.7806], ["O", 0.0542, 0.5931, 0.8844], ["O", 0.1184, 0.3668, 0.9262], ["O", 0.0308, 0.1559, 0.7868], ["Pr", 0.8093, 0.6139, 0.1512], ["O", 0.0432, 0.9954, 0.2482], ["Al", 0.303, 0.5126, 0.3569], ["N", 0.9152, 0.6154, 0.4762], ["O", 0.8657, 0.1952, 0.2806], ["Al", 0.7551, 0.1543, 0.9604], ["O", 0.3329, 0.5241, 0.6741], ["O", 0.8695, 0.8214, 0.5799], ["O", 0.2458, 0.9405, 0.7363], ["Pr", 0.6039, 0.9016, 0.9883], ["Al", 0.8324, 0.7471, 0.4406], ["Al", 0.9774, 0.7019, 0.8348], ["Al", 0.2421, 0.4169, 0.6139], ["O", 0.4897, 0.9127, 0.5768], ["O", 0.2931, 0.051, 0.4916], ["O", 0.6563, 0.7509, 0.8421], ["Pr", 0.1483, 0.1354, 0.347], ["O", 0.798, 0.5381, 0.9358], ["Al", 0.3663, 0.6244, 0.5719], ["Pr", 0.3114, 0.3872, 0.8791], ["O", 0.4892, 0.2597, 0.8907], ["O", 0.4401, 0.7915, 0.0282], ["O", 0.2287, 0.491, 0.2301], ["Pr", 0.4899, 0.65, 0.1433], ["N", 0.0945, 0.2735, 0.2007], ["O", 0.4407, 0.4488, 0.3197], ["O", 0.0869, 0.2033, 0.533], ["O", 0.5162, 0.5987, 0.5442], ["Pr", 0.5016, 0.1075, 0.4937], ["Al", 0.8886, 0.1899, 0.744], ["O", 0.7284, 0.3934, 0.4775], ["O", 0.2904, 0.6363, 0.4438], ["O", 0.7331, 0.002, 0.1617], ["O", 0.908, 0.8073, 0.9265], ["Pr", 0.9666, 0.431, 0.8283], ["O", 0.091, 0.4323, 0.644], ["Al", 0.8361, 0.4875, 0.4153], ["Pr", 0.1759, 0.6257, 0.0266], ["O", 0.2739, 0.9888, 0.2083], ["O", 0.6572, 0.7605, 0.1244], ["Pr", 0.2154, 0.1327, 0.6738], ["O", 0.4787, 0.9911, 0.3134], ["N", 0.3344, 0.2194, 0.279], ["O", 0.448, 0.073, 0.0711], ["Pr", 0.3503, 0.8596, 0.4322], ["Pr", 0.7901, 0.1914, 0.4853], ["O", 0.1499, 0.8037, 0.1136], ["O", 0.8935, 0.3025, 0.6508], ["Al", 0.9426, 0.6965, 0.6171], ["O", 0.649, 0.0803, 0.8675], ["Pr", 0.9766, 0.9556, 0.8025], ["O", 0.6235, 0.5034, 0.1208], ["O", 0.3346, 0.3158, 0.0647], ["O", 0.6818, 0.7712, 0.4799], ["O", 0.2947, 0.3067, 0.6894], ["O", 0.8752, 0.0648, 0.9716], ["Al", 0.2405, 0.3336, 0.1902], ["Al", 0.9536, 0.3193, 0.2709], ["Pr", 0.9269, 0.9178, 0.107], ["Al", 0.3961, 0.1882, 0.9977], ["O", 0.841, 0.0612, 0.6838], ["Al", 0.0153, 0.3333, 0.5571], ["O", 0.2621, 0.4052, 0.4572], ["Pr", 0.6521, 0.3906, 0.9575], ["O", 0.6937, 0.0177, 0.4789], ["O", 0.4748, 0.302, 0.4941], ["O", 0.8675, 0.6319, 0.7414], ["Pr", 0.4496, 0.6881, 0.8328], ["Al", 0.2082, 0.7909, 0.735], ["O", 0.5039, 0.7321, 0.3375], ["Pr", 0.5798, 0.415, 0.6173], ["N", 0.0571, 0.7619, 0.7088], ["O", 0.4381, 0.0919, 0.7127]]}, "run_times": ["r²SCAN and HSE06 on the channel's crystal in our DFT code (8 atoms): 8 s on 16 vCPUs (Intel Xeon).", "melt, quench and vibrations of the glass with PET-MAD, 6 runs (107 atoms): 2,392 to 2,461 s each on 4 vCPUs (AMD EPYC).", "r²SCAN relaxation of the glass in our DFT code, 6 runs (107 atoms): 194 to 484 s each on 16 vCPUs (AMD EPYC, Intel Xeon).", "levels of the glass in our DFT code, once with HSE06 and twice with dielectric-dependent PBE0, 6 runs (107 atoms): 194 to 352 s each on 16 vCPUs (AMD EPYC).", "melt and quench of the insulator on the channel with PET-MAD, 10 runs (281 atoms): 1,288 to 14,490 s each on 16 vCPUs (AMD EPYC).", "r²SCAN relaxation of the stack in our DFT code, 10 runs (377 atoms): 204 to 873 s each on 16 vCPUs (AMD EPYC, Intel Xeon)."]}